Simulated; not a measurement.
{"material": "amorphous SiO₂/largely crystalline HfO₂ with an oxide layer of 75% Ta and 25% Pr", "family": "dipole layers between amorphous silica and largely crystalline hafnia", "design": {"dopant": "Pr", "codopant": "Ta", "share": 75}, "added_cations_1e14_per_cm2": {"Pr": 1.81, "Ta": 5.44}, "method": "Learned potentials made this structure. NEP89 quenched the two films, and PET-MAD relaxed them, and then, with every mass set to 25 u, melted the middle of the stack at 5000 K, held it at 3200 K for 4.5 ps, cooled it to 1400 K in 9 ps and then to 100 K, and relaxed it. r²SCAN in our DFT code at 500 eV (PAW, Γ point, dipole correction) then relaxed it for up to 12 steps, towards 0.12 eV/Å. Atoms tagged 0 stayed where the potentials put them, and those tagged 2 moved as one body. The undoped stacks' and crystalline oxides' values were calculated beforehand in our DFT code, with the same PAW files. A threshold shift is the vacuum step of a blank, which is the same stack with a layer of HfO₂, less this stack's. The learned potential is poor for open 4f shells, so it melted La in place of Pr, and only the DFT relaxation tells the two apart. There Pr is trivalent, with its 4f electrons held in the core, so their levels are left out of the gap.", "check_against_measurements": "This method missed its check: for six elements, differences between mean shifts were 0.32 V off, where 0.25 was allowed and predicting no change gives 0.44. That supports a large change's direction, and not its size. The other quantities are unchecked. No measured shift was compared for Pr.", "limits": "There is no silicon channel, gate metal or fixed charge, and the layer was put at the interface by hand. The potentials have no explicit long-range electrostatics. PET-MAD's energies favour large dipoles more than r²SCAN's do, so it probably exaggerates differences between layers. The slab's free faces can set its gap. The melt's height is fixed by an assumed volume for each oxide, which the added thickness mostly repeats.", "note": "This is one small glass. Its step scatters from glass to glass by 0.6 to 1.2 V, depending on the layer, so only the mean of many is a prediction. A state's shares are as our DFT code divides it among the atoms, and another division would give other shares.", "caution": "Some of these results are doubtful; see the notes after them.", "zero_of_the_shifts": "The blank only adds HfO₂ to HfO₂, which should shift nothing, yet its vacuum step lies 0.26 ± 0.05 V from that of the stack with no layer, for an unknown cause. So the zero of these shifts is unsure by about that much, and those from the blank were mostly more negative than the measured ones. This layer's mean shift is negative from the blank and positive from the stack with no layer, so the calculation doesn't show which way it moves a threshold.", "threshold_shift_of_all_cells_V": {"mean": -0.26, "standard_error": 0.074, "cells": 127, "mean_from_the_stack_with_no_layer": 0.009}, "r2SCAN": {"vacuum_step_hafnia_less_silica_eV": -1.629, "slab_gap_eV": 3.791, "highest_filled_state_shares": {"O": 0.95, "Si": 0.0, "Hf": 0.03, "Pr": 0.01, "Ta": 0.01}, "lowest_empty_state_shares": {"O": 0.35, "Si": 0.0, "Hf": 0.1, "Pr": 0.0, "Ta": 0.54}, "threshold_shift_V": 0.011, "largest_force_left_eV_per_angstrom": 0.104, "dopants": {"Pr": {"effective_coordination_number": 5.35, "oxygen_bond_angstrom": 2.426, "share_of_its_oxygens_on_Si": 0.17, "share_of_its_oxygens_on_Hf": 0.5}, "Ta": {"effective_coordination_number": 5.18, "oxygen_bond_angstrom": 1.944, "share_of_its_oxygens_on_Si": 0.36, "share_of_its_oxygens_on_Hf": 0.46}}, "Si_O_Si_bridges": 42, "oxygens_on_one_Si": 12, "O_O_bonds": 0}, "structure_from_the_learned_potentials": {"cell_angstrom": [10.5, 10.5, 30.0], "elements": "O O O O O O Si Si O Si Si O Si Si O O O Si O O O O O Si O Si O O O O O O Si O O Si Si Si O Si O O O O Si O O O Si O O Si Si Si O Si O O O Si O Si O O O Si O O O Si O O O Hf O Hf O O Hf O O O O O Hf Hf O O O O O O Hf O Hf O O O O Hf O O O O O O Hf Hf Hf Hf O O Hf O O O Hf Hf O O O Hf O O O Hf Hf Hf O Hf O O O Hf Hf O O Hf O O O O O Hf Pr O O O O Pr O O O O Ta Ta O O O O O O Ta O O Ta Ta Ta O O", "tags": "01001011010111000000111110000110010111011001010100001110001000111111111121122112221212221211211211112221111212112222212221212222212112111211211111111111111111111111111111", "positions_angstrom": [[6.141, 8.973, 7.521], [1.591, 6.182, 12.252], [9.391, 1.949, 9.281], [10.166, 5.298, 6.475], [0.748, 7.714, 10.156], [6.963, 2.756, 8.633], [8.321, 3.201, 9.399], [1.892, 9.853, 13.506], [1.742, 6.793, 5.703], [4.786, 8.506, 10.404], [8.683, 5.002, 7.081], [8.906, 0.258, 11.322], [6.423, 2.892, 11.672], [4.019, 9.467, 15.539], [5.403, 3.307, 6.676], [3.148, 7.397, 7.88], [1.824, 9.548, 8.204], [3.17, 6.574, 6.475], [3.683, 3.306, 8.653], [4.172, 9.455, 9.27], [5.511, 7.494, 13.364], [8.281, 1.116, 13.735], [9.956, 7.572, 12.671], [3.573, 3.188, 10.252], [6.153, 7.7, 9.893], [0.199, 6.823, 6.225], [8.494, 9.266, 6.797], [4.538, 7.1, 5.746], [6.724, 8.22, 5.226], [2.449, 2.113, 10.759], [1.975, 4.667, 15.224], [7.877, 6.436, 6.86], [0.592, 8.653, 8.791], [3.13, 4.654, 10.801], [10.077, 9.801, 9.274], [9.044, 0.408, 9.73], [0.851, 7.569, 11.785], [5.63, 9.08, 13.139], [7.638, 0.006, 9.035], [9.129, 7.117, 14.002], [4.638, 8.238, 16.334], [3.407, 5.007, 6.727], [8.854, 4.558, 8.654], [3.912, 5.246, 13.381], [5.357, 8.448, 6.164], [7.843, 6.24, 13.514], [4.016, 9.436, 6.506], [5.175, 9.971, 14.424], [8.147, 7.855, 6.015], [7.968, 3.675, 6.395], [6.979, 1.038, 6.688], [7.304, 10.127, 7.509], [1.858, 2.053, 12.291], [5.34, 6.247, 9.959], [5.035, 2.922, 10.853], [4.506, 4.257, 7.642], [0.11, 7.644, 7.627], [5.345, 5.358, 8.556], [6.531, 1.291, 11.896], [3.329, 9.028, 7.954], [9.567, 7.525, 5.247], [6.842, 2.643, 7.023], [7.799, 3.388, 10.913], [7.016, 10.492, 17.225], [4.807, 9.368, 11.76], [7.74, 0.38, 12.414], [3.974, 7.066, 10.477], [2.802, 9.024, 14.533], [5.929, 5.487, 11.259], [2.682, 4.99, 12.323], [1.655, 8.9, 12.226], [2.561, 0.771, 13.017], [10.439, 3.607, 24.773], [2.058, 1.463, 17.192], [4.95, 0.099, 19.188], [10.437, 10.297, 23.247], [5.188, 9.179, 22.96], [6.926, 5.333, 21.147], [5.284, 6.729, 20.689], [5.187, 6.457, 22.761], [5.188, 3.928, 22.951], [6.936, 3.608, 24.77], [3.288, 2.64, 20.49], [8.687, 9.182, 22.954], [5.149, 1.564, 20.617], [6.937, 5.046, 23.241], [10.44, 6.413, 24.712], [10.435, 1.164, 24.724], [8.684, 5.314, 19.199], [1.687, 9.178, 22.956], [10.486, 5.326, 21.099], [3.535, 5.408, 20.985], [1.687, 7.705, 24.344], [3.374, 0.068, 21.136], [3.681, 4.194, 18.962], [8.688, 3.932, 22.958], [3.994, 5.279, 17.086], [7.094, 7.855, 20.477], [1.965, 8.074, 19.169], [6.774, 9.52, 19.12], [5.195, 1.206, 22.763], [8.688, 6.46, 22.758], [3.434, 8.853, 24.774], [6.855, 0.07, 20.99], [3.527, 7.949, 21.08], [3.102, 3.026, 17.394], [7.041, 3.957, 19.291], [1.688, 2.458, 24.349], [8.653, 6.591, 20.698], [5.187, 7.706, 24.347], [8.769, 10.262, 19.276], [10.3, 9.164, 17.346], [10.44, 5.044, 23.241], [3.438, 6.411, 24.716], [1.692, 6.455, 22.758], [10.436, 8.855, 24.771], [3.437, 10.292, 23.246], [0.18, 9.358, 19.301], [6.937, 6.414, 24.715], [6.938, 8.856, 24.773], [8.689, 1.212, 22.763], [1.606, 1.518, 20.621], [1.689, 3.925, 22.954], [10.371, 4.401, 17.31], [3.439, 3.605, 24.771], [3.438, 5.043, 23.241], [8.687, 7.71, 24.343], [5.189, 2.46, 24.345], [3.44, 1.163, 24.716], [10.361, 3.971, 19.352], [1.684, 1.205, 22.766], [7.718, 8.157, 17.79], [0.946, 2.182, 15.665], [6.938, 10.298, 23.248], [8.676, 1.38, 20.624], [0.084, 0.033, 21.04], [1.979, 0.046, 19.012], [8.688, 2.459, 24.35], [6.961, 2.558, 20.885], [8.69, 2.698, 19.068], [6.942, 1.165, 24.723], [10.291, 7.749, 20.384], [10.404, 2.62, 20.992], [1.743, 6.517, 20.598], [6.902, 2.251, 15.946], [0.966, 2.264, 18.776], [5.637, 5.338, 15.072], [4.664, 2.796, 15.282], [9.319, 3.276, 14.793], [6.007, 6.592, 17.029], [10.006, 6.098, 14.935], [5.022, 8.143, 19.079], [8.616, 8.329, 15.021], [0.489, 10.235, 14.25], [0.143, 4.415, 15.549], [3.883, 4.421, 15.411], [1.734, 5.03, 19.226], [2.147, 3.544, 12.881], [5.293, 2.874, 19.052], [7.18, 9.424, 12.805], [5.407, 5.456, 19.138], [9.12, 0.727, 16.03], [6.068, 5.662, 13.199], [6.404, 3.7, 13.076], [6.989, 4.018, 17.26], [8.606, 9.444, 16.595], [10.076, 1.426, 14.432], [3.492, 9.236, 19.671], [3.4, 0.15, 16.471], [0.286, 1.894, 12.667]]}, "structure_after_r2SCAN": {"cell_angstrom": [10.5, 10.5, 30.0], "elements": "O O O O O O Si Si O Si Si O Si Si O O O Si O O O O O Si O Si O O O O O O Si O O Si Si Si O Si O O O O Si O O O Si O O Si Si Si O Si O O O Si O Si O O O Si O O O Si O O O Hf O Hf O O Hf O O O O O Hf Hf O O O O O O Hf O Hf O O O O Hf O O O O O O Hf Hf Hf Hf O O Hf O O O Hf Hf O O O Hf O O O Hf Hf Hf O Hf O O O Hf Hf O O Hf O O O O O Hf Pr O O O O Pr O O O O Ta Ta O O O O O O Ta O O Ta Ta Ta O O", "tags": "01001011010111000000111110000110010111011001010100001110001000111111111121122112221212221211211211112221111212112222212221212222212112111211211111111111111111111111111111", "positions_angstrom": [[6.141, 8.973, 7.521], [1.841, 6.239, 12.252], [9.391, 1.949, 9.281], [10.166, 5.298, 6.475], [0.862, 7.724, 10.134], [6.963, 2.756, 8.633], [8.332, 3.194, 9.386], [2.143, 9.862, 13.462], [1.742, 6.793, 5.703], [4.857, 8.511, 10.367], [8.683, 5.002, 7.081], [9.001, 0.316, 11.315], [6.514, 2.846, 11.698], [4.295, 9.489, 15.451], [5.403, 3.307, 6.676], [3.148, 7.397, 7.88], [1.824, 9.548, 8.204], [3.17, 6.574, 6.475], [3.683, 3.306, 8.653], [4.172, 9.455, 9.27], [5.65, 7.475, 13.3], [8.491, 0.976, 13.822], [10.158, 7.565, 12.6], [3.685, 3.17, 10.254], [6.205, 7.7, 9.827], [0.199, 6.823, 6.225], [8.494, 9.266, 6.797], [4.538, 7.1, 5.746], [6.724, 8.22, 5.226], [2.543, 2.122, 10.754], [2.315, 4.67, 15.232], [7.877, 6.436, 6.86], [0.592, 8.653, 8.791], [3.32, 4.64, 10.836], [10.077, 9.801, 9.274], [9.053, 0.413, 9.72], [1.062, 7.589, 11.748], [5.818, 9.05, 13.058], [7.638, 0.006, 9.035], [9.371, 7.03, 13.908], [4.888, 8.312, 16.326], [3.407, 5.007, 6.727], [8.854, 4.558, 8.654], [4.13, 5.151, 13.385], [5.357, 8.448, 6.164], [8.04, 6.22, 13.437], [4.016, 9.436, 6.506], [5.447, 9.967, 14.348], [8.147, 7.855, 6.015], [7.968, 3.675, 6.395], [6.979, 1.038, 6.688], [7.304, 10.127, 7.509], [1.987, 2.063, 12.284], [5.395, 6.25, 9.95], [5.14, 2.834, 10.85], [4.506, 4.257, 7.642], [0.11, 7.644, 7.627], [5.345, 5.358, 8.556], [6.656, 1.273, 12.041], [3.329, 9.028, 7.954], [9.567, 7.525, 5.247], [6.842, 2.643, 7.023], [7.857, 3.351, 10.91], [7.424, 10.454, 17.13], [4.963, 9.381, 11.713], [7.893, 0.348, 12.46], [4.044, 7.076, 10.485], [3.095, 9.016, 14.438], [6.046, 5.488, 11.216], [2.863, 4.99, 12.353], [1.845, 8.942, 12.169], [2.762, 0.817, 13.012], [10.937, 3.679, 24.659], [2.437, 1.568, 17.058], [5.421, 0.166, 19.085], [10.936, 10.37, 23.134], [5.686, 9.252, 22.847], [7.417, 5.406, 21.046], [5.788, 6.803, 20.588], [5.685, 6.53, 22.648], [5.686, 4.0, 22.838], [7.434, 3.68, 24.657], [3.754, 2.683, 20.392], [9.186, 9.255, 22.841], [5.63, 1.63, 20.506], [7.436, 5.118, 23.128], [10.938, 6.486, 24.599], [10.934, 1.236, 24.611], [9.17, 5.369, 19.115], [2.185, 9.25, 22.842], [10.966, 5.4, 21.004], [4.03, 5.464, 20.858], [2.185, 7.778, 24.231], [3.846, 0.114, 21.018], [4.157, 4.282, 18.901], [9.187, 4.005, 22.845], [4.348, 5.378, 17.109], [7.582, 7.927, 20.401], [2.446, 8.125, 19.062], [7.236, 9.576, 19.031], [5.693, 1.279, 22.65], [9.186, 6.532, 22.645], [3.933, 8.926, 24.661], [7.339, 0.138, 20.885], [4.004, 8.007, 20.967], [3.52, 3.126, 17.249], [7.526, 4.025, 19.158], [2.186, 2.531, 24.236], [9.136, 6.659, 20.594], [5.685, 7.779, 24.234], [9.247, 10.308, 19.162], [10.701, 9.037, 17.268], [10.938, 5.116, 23.128], [3.936, 6.483, 24.603], [2.19, 6.527, 22.645], [10.934, 8.927, 24.658], [3.936, 10.364, 23.133], [0.662, 9.399, 19.175], [7.435, 6.486, 24.602], [7.436, 8.928, 24.66], [9.187, 1.284, 22.65], [2.076, 1.568, 20.509], [2.188, 3.998, 22.841], [10.764, 4.449, 17.222], [3.937, 3.677, 24.658], [3.937, 5.116, 23.128], [9.185, 7.782, 24.23], [5.687, 2.532, 24.232], [3.938, 1.235, 24.602], [10.829, 4.043, 19.268], [2.182, 1.278, 22.653], [8.122, 8.137, 17.731], [1.271, 2.242, 15.545], [7.436, 10.37, 23.135], [9.158, 1.437, 20.503], [0.569, 0.088, 20.923], [2.44, 0.103, 18.873], [9.186, 2.532, 24.236], [7.44, 2.614, 20.756], [9.175, 2.749, 18.957], [7.44, 1.237, 24.61], [10.786, 7.81, 20.284], [10.889, 2.687, 20.894], [2.21, 6.587, 20.484], [7.286, 2.252, 15.872], [1.425, 2.326, 18.674], [5.89, 5.387, 15.05], [5.082, 2.803, 15.25], [9.543, 3.189, 14.841], [6.321, 6.675, 16.944], [10.284, 5.982, 14.758], [5.511, 8.202, 18.989], [8.92, 8.236, 14.962], [0.77, 10.2, 14.277], [0.475, 4.35, 15.464], [4.207, 4.383, 15.484], [2.191, 5.086, 19.142], [2.171, 3.585, 12.864], [5.742, 2.95, 18.954], [7.375, 9.35, 12.723], [5.914, 5.536, 19.04], [9.555, 0.684, 16.091], [6.245, 5.654, 13.151], [6.55, 3.699, 13.07], [7.411, 4.09, 17.169], [9.02, 9.363, 16.518], [10.317, 1.371, 14.436], [3.965, 9.294, 19.554], [3.696, 0.226, 16.32], [0.427, 1.814, 12.635]]}, "notes_on_the_results": {"known_limit": "Where our DFT code holds a lanthanide's 4f shell in the core, it uses pslibrary's PAW files with an added f projector. That projector was set by agreement with VASP, so a repeat in VASP isn't wholly independent. "}, "run_times": ["melt and quench of 2 cells with the learned potential PET-MAD, 64 runs (170 atoms): 3,091 to 5,997 s each on 4 vCPUs (AMD EPYC, Intel Xeon).", "r²SCAN relaxation in our DFT code, 128 runs (170 atoms): 136 to 836 s each on 16 vCPUs (AMD EPYC, Intel Xeon).", "HSE06 single point in our DFT code, 4 runs (170 atoms): 491 to 578 s each on 16 vCPUs (AMD EPYC)."]}